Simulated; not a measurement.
{"formula": "Ba6In2N", "space_group": "Fm-3m", "property": "optical response and colour of a metal", "method": {"name": "r²SCAN", "program": "dft", "known_error": "In our tests on 21 metals, its reflectance near 633 nm missed the measured one by 4 percentage points in the median, but by 19 to 28 in copper, TiN and AuAl₂, and in an earlier test by 38 in VN."}, "notes": ["The spectrum is that of independent particles, without local fields or spin–orbit coupling. The free electrons' damping isn't calculated, but taken as 0.1 eV. The transitions between bands are smeared by 0.1 eV, and their lifetimes, which would smooth peaks and dips, are left out.", "A reflectance is a flat surface's at normal incidence, and the colour is that of its mirror reflection in daylight. They and ε are means over polarisations. The film is free-standing and has that mean ε, and the sunlight is AM1.5G. The sphere is far smaller than the wavelength, and a value for a range is a mean over photon energy. The dip is the lowest clear local minimum from 390 to 750 nm, and its place is only rough.", "These are the figures of the magnetic order that is given, and can change much with that order. The plasma energy and colour can be far off if the moments are false.", "The lowest plasmon is taken as the first energy at which ε₁ rises through zero with an ε₂ under 2, or under 5 if that zero is sharp. The strongest peak of energy loss can lie far higher.", "The remaining notes are on the crystal's structure and ground state.", "r²SCAN can give a metal moments that are too large, or that the real one lacks, and can choose the wrong order."], "values": {"unscreened_plasma_energy_of_free_electrons_eV": 2.07, "lowest_plasmon_eV": 7.55, "interband_onset_eV": null, "reflectance_percent": {"450 nm": 23, "550 nm": 37, "633 nm": 41, "650 nm": 41}, "permittivity_at_633_nm": {"ε1": 0.47, "ε2": 9.6}, "dip_in_reflectance": {"wavelength_nm": 440, "reflectance_percent": 21}, "interband_ε2": {"0.5 eV": 28, "0.75 eV": 12, "1 eV": 14, "1.25 eV": 14, "1.5 eV": 13, "2 eV": 9.4, "3 eV": 6.6, "5 eV": 2.5}, "colour_CIELAB": {"L*": 68, "a*": -3, "b*": 16, "C*": 16}, "sunlight_absorbed_by_an_opaque_piece_percent": 58, "daylight_through_a_10_nm_film_percent": 48, "absorption_of_a_small_sphere_in_water_um2_per_um3": {"400 to 700 nm": 24, "700 to 1350 nm": 9.7}, "mean_interband_ε2_from_800_to_2500_nm": 14}, "structure": {"cell": {"a": 11.319}, "sites": [["Ba", "24e", 0.2379, 0, 0], ["In", "8c", 0.25, 0.25, 0.25], ["N", "4a", 0, 0, 0]], "relaxed_in": "r²SCAN", "starting_structure": "a calculated one from the Alexandria database"}, "ground_state": {"method": "r²SCAN", "program": "dft", "energy_above_hull_meV_per_atom": 1, "magnetic_order": "ferromagnetic"}, "notes_on_the_results": {"notes": ["The mean ε₁ first rises through zero at 0.82 eV, but with an ε₂ of 13 that is too damped to count as a plasmon. The lowest zero that is sharp, or has little loss, is the plasmon at 7.55 eV.", "Up to 8 eV, the mean ε₂ of the transitions between bands has a local peak of 8.9 at 4.0 eV. It is already over 1 at 0.3 eV, the lowest energy that is looked at, so no onset is given. A clear window, in which it stays under 1 just above the plasmon, is looked for only where the plasmon lies under 5 eV.", "Between 0.5 and 5 eV, a small sphere of it in water absorbs with its most prominent peak at 4.92 eV, where its cross-section for each volume is 178 μm² per μm³ and ε is −2.6 + 2.7i. The sphere's plasmon needs ε₁ near −3.5 and a small ε₂."]}, "run_times": {"this_property": ["r²SCAN single point with independent-particle optics (9 atoms, 6×6×6 k-mesh, 172 bands, k·p interpolation between the k-points, spin-polarised): 2.3 min on 4 vCPUs (AMD EPYC)."]}}